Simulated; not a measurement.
{"formula": "K3Nb2AsSe11", "space_group": "Cc", "property": "relaxed structure and ground state", "method": {"name": "BEEF-vdW", "program": "VASP 6.6.1", "in_general": "The crystal is relaxed with density functional theory in VASP, a plane-wave PAW code, using BEEF-vdW, a nonlocal van der Waals functional that was trained on molecules, solids and surfaces, with spin. DFT starts from a learned potential's guess (PET-MAD or PET-OMat) where that lies near the starting structure, and from the starting structure too where the guess goes far. A few collinear magnetic orders are tried wherever a moment survives, and the relaxation keeps the starting symmetry unless such an order lowers it. All this is at 0 K, for perfectly ordered crystals, without zero-point energy, spin–orbit coupling or a Hubbard U. VASP gives the energies, forces and stresses, and our own optimiser moves the atoms and the cell, with the stress corrected for the finite cutoff."}, "values": {"volume_Å3_per_atom": 30.34, "density_g_per_cm3": 4.01, "formation_energy_eV_per_atom": -0.74, "band_gap_eV": 1.24, "least_direct_gap_eV": 1.3, "magnetic_order": "none"}, "structure": {"cell": {"a": 15.289, "b": 13.44, "c": 10.189, "beta": 99.74}, "sites": [["K", "4a", 0, 0.0699, 0], ["K", "4a", 0.1204, 0.4162, 0.7548], ["K", "4a", 0.2464, 0.0717, 0.6599], ["Nb", "4a", 0.1998, 0.227, 0.271], ["Nb", "4a", 0.3876, 0.2933, 0.0906], ["As", "4a", 0.4624, 0.1513, 0.8223], ["Se", "4a", 0.0382, 0.1701, 0.6743], ["Se", "4a", 0.0927, 0.3066, 0.0724], ["Se", "4a", 0.1186, 0.3499, 0.422], ["Se", "4a", 0.1293, 0.0796, 0.329], ["Se", "4a", 0.2091, 0.2013, 0.016], ["Se", "4a", 0.3025, 0.4593, 0.0257], ["Se", "4a", 0.308, 0.4028, 0.2484], ["Se", "4a", 0.3271, 0.2509, 0.4798], ["Se", "4a", 0.3684, 0.1615, 0.2954], ["Se", "4a", 0.3966, 0.3137, 0.8333], ["Se", "4a", 0.3996, 0.0977, 0.0193]], "relaxed_in": "BEEF-vdW", "starting_structure": "a measured one from the Crystallography Open Database", "before_relaxation": {"space_group": "Cc", "cell": {"a": 14.944, "b": 12.916, "c": 9.945, "beta": 100.48}, "sites": [["K", "4a", 0, 0.0692, 0], ["K", "4a", 0.1208, 0.4221, 0.7505], ["K", "4a", 0.2489, 0.078, 0.6702], ["Nb", "4a", 0.2021, 0.2239, 0.2709], ["Nb", "4a", 0.3884, 0.2899, 0.0876], ["As", "4a", 0.4673, 0.15, 0.8173], ["Se", "4a", 0.0402, 0.171, 0.6713], ["Se", "4a", 0.091, 0.3084, 0.0701], ["Se", "4a", 0.1225, 0.3463, 0.427], ["Se", "4a", 0.1291, 0.0753, 0.3299], ["Se", "4a", 0.2063, 0.2005, 0.0109], ["Se", "4a", 0.3021, 0.4624, 0.0239], ["Se", "4a", 0.3104, 0.4042, 0.2477], ["Se", "4a", 0.3349, 0.2446, 0.4818], ["Se", "4a", 0.3718, 0.1534, 0.2936], ["Se", "4a", 0.3966, 0.3143, 0.8261], ["Se", "4a", 0.4023, 0.0913, 0.0114]]}}, "measured": ["Measured at an unlisted temperature: a = 14.944 Å, b = 12.916 Å, c = 9.945 Å and β = 100.48° (Do and Kanatzidis, Journal of Alloys and Compounds 381, 41, 2004; COD 1536467). The relaxed volume is 9.3% larger. In the measured cell, the relaxed fractional coordinates put every atom within 0.15 Å of its measured place. One K atom's nearest As in the measured crystal lies at 3.86 Å, and in the relaxed one those two lie 4.11 Å apart. Either the calculation or the measurement may be at fault, since published coordinates are often much less sure than the cell."], "notes_on_the_results": {"notes": ["Relaxed K₃Nb₂AsSe₁₁: space group Cc, 34 atoms in the primitive cell, 30.34 Å³ per atom, 4.01 g/cm³", "Neighbours: K1 has 10 Se at 3.42 to 4.04 Å [1 more Se at 4.28 Å]. K2 has 12 Se at 3.50 to 4.39 Å and 1 As at 4.11 Å [1 more As at 4.74 Å]. K3 has 8 Se at 3.37 to 4.01 Å and 1 As at 3.60 Å [2 more Se at 4.15 to 4.20 Å]. Nb1 has 7 Se at 2.38 to 2.92 Å [distorted NbSe₇ pentagonal bipyramid]. Nb2 has 7 Se at 2.37 to 2.97 Å [distorted NbSe₇ pentagonal bipyramid]. As has 3 Se (1 at 2.41, 1 at 2.43 and 1 at 2.47 Å) and 2 K at 3.60 and 4.11 Å. Se1 and Se4 have 1 Nb at 2.37 to 2.38 Å and 4 K at 3.37 to 3.72 Å. Se2 has 1 Se at 2.42 Å, 1 Nb at 2.61 Å (Se–Se–Nb 63°) and 3 K (1 at 3.51, 1 at 3.64 and 1 at 4.15 Å). Se3 has 1 As at 2.43 Å, 1 Nb at 2.70 Å (As–Se–Nb 106°) and 2 K at 3.50 and 3.58 Å. Se5 has 1 Se at 2.42 Å, 2 Nb at 2.65 and 2.97 Å and 3 K (1 at 3.63, 1 at 3.96 and 1 at 4.00 Å). Se6 and Se8 have 1 Se at 2.38 to 2.40 Å, 1 Nb at 2.61 to 2.65 Å (Se–Se–Nb 63 to 64°) and 2 K at 3.38 to 3.62 Å. Se7 and Se9 have 1 Se at 2.38 to 2.40 Å, 2 Nb at 2.62 to 2.92 Å and 2 K at 3.57 to 4.08 Å. Se10 has 1 As at 2.41 Å, 1 Nb at 2.66 Å (As–Se–Nb 93°) and 1 K at 4.04 Å. Se11 has 1 As at 2.47 Å, 1 Nb at 2.74 Å (As–Se–Nb 89°) and 3 K (1 at 3.72, 1 at 3.80 and 1 at 4.01 Å). The shortest Nb–Nb distance is 3.77 Å.", "Formation energy: −0.740 eV per atom, from bcc K (space group Im-3m), bcc Nb (space group Im-3m), grey As (space group R-3m) and trigonal Se (space group P3_121).", "Magnetism: no moments survive from a start with parallel spins.", "Band gap (BEEF-vdW): 1.24 eV, indirect, from a point near k = (0, 0.65, 0) to a point near k = (0.89, 0, −0.56). The least direct gap is 1.30 eV, at a point near k = (0.75, 0.03, −0.55). Here k is in the reciprocal axes of the conventional cell."]}, "run_times": {"this_calculation": ["The learned potential PET-MAD, first guess at the structure, which DFT may not use (34 atoms): 11 s on 4 vCPUs (AMD EPYC).", "VASP, BEEF-vdW single point, 2 runs (34 atoms): 5.6 min (9 k-points, spin-polarised, light settings) and 8.3 min (24 k-points) on 32 vCPUs (AMD EPYC).", "The learned potential PET-OMat, finite-difference Hessian to precondition DFT's relaxation (34 atoms): 16 s on 4 vCPUs (AMD EPYC).", "VASP, BEEF-vdW relaxation (34 atoms, 9 k-points, 5 steps): 19 min on 32 vCPUs (AMD EPYC).", "VASP, BEEF-vdW single point with band energies (34 atoms, 12 k-points, bands at 140 k-points): 44 min on 32 vCPUs (AMD EPYC).", "Together these used 41 vCPU-hours."]}}